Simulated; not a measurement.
{"formula": "Hg3AsS4Cl", "space_group": "P6_3mc", "property": "an insulator's quasiparticle gap, as photoemission measures it", "method": {"name": "a repeat of G₀W₀, starting from the crystal as relaxed in r²SCAN", "program": "VASP 6.6.1", "settings": {"start": "r²SCAN"}, "as_run": ["G₀W₀ was repeated only on a coarser k-mesh and with the smaller bases, with no estimate of the repeat's own error. The corrections for finer meshes and for the largest basis are our DFT code's in both results, and are unchecked."], "by_quantity": ["band gap, least direct gap: G₀W₀ from r²SCAN"], "the_first_calculation_in_general": "One step of many-body perturbation theory corrects a starting functional's band edges for screened exchange and correlation. Excitons, phonons and spin–orbit coupling, which usually lower absorption edges, are left out. Started from r²SCAN it averaged 0.1 eV above 24 simple solids' measured gaps, and started from HSE06 0.3, scattering by 0.2. From r²SCAN, shallow filled d levels left gaps too narrow, by 1.4 eV in CuCl and 0.5 in ZnO, probably partly because our basis is incomplete. Our DFT code calculates the quasiparticle levels. Our own scripts extrapolate them in plane waves and k-points, interpolate the corrections onto the crystal's denser bands, and for heavy atoms may estimate spin–orbit coupling from its effect in r²SCAN."}, "notes": ["VASP repeated G₀W₀ from r²SCAN on the ground state's structure, with its own PAW files, on 1 k-point. A band edge lies off that mesh, so the two codes are taken to differ there as they do on it. VASP also repeated the runs that extrapolate the basis, up to a cutoff of 165 eV in the screening, on a coarse mesh. The corrections for finer meshes and higher cutoffs are our DFT code's."], "caution": "Some of these results are doubtful; see the notes after them.", "values": {"band_gap_by_G₀W₀_from_r²SCAN_in_eV": 2.68, "least_direct_gap_by_G₀W₀_from_r²SCAN_in_eV": 3.11, "excess_of_the_least_direct_gap_over_the_band_gap_by_G₀W₀_from_r²SCAN_in_eV": 0.43}, "structure": {"cell": {"a": 7.511, "c": 9.263}, "sites": [["Hg", "6c", 0.4967, 0.5033, 0], ["As", "2a", 0, 0, 0.0166], ["S", "2b", "1/3", "2/3", 0.1349], ["S", "6c", 0.1487, 0.8513, 0.3853], ["Cl", "2b", "1/3", "2/3", 0.7115]], "relaxed_in": "r²SCAN", "starting_structure": "a measured one from the Crystallography Open Database"}, "notes_on_the_results": {"notes": ["Band gap by G₀W₀: 2.68 eV with VASP's runs in place of those of our DFT code, against 2.60 from our DFT code alone. The least direct gap is 3.11 eV, against 3.04.", "G₀W₀ was repeated only on a coarser k-mesh and with the smaller bases, with no estimate of the repeat's own error. The corrections for finer meshes and for the largest basis are our DFT code's in both results, and are unchecked."]}, "run_times": {"this_calculation": ["VASP, G₀W₀@r²SCAN quasiparticle energies with their ground state, 2 runs (18 atoms, 1 k-point): 7.4 min (1,216 bands, 105 eV screening cutoff) and 8.4 min (1,136 bands, 100 eV screening cutoff) on 16 vCPUs.", "VASP, G₀W₀@r²SCAN quasiparticle energies with their ground state (18 atoms, 1 k-point, 2,280 bands, 165 eV screening cutoff): 9.5 min on 60 vCPUs (Intel Xeon).", "Together these used 14 vCPU-hours."]}}